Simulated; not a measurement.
{"formula": "Mg2Fe3P", "space_group": "R-3m", "property": "electric field gradients and quadrupole couplings", "method": {"name": "r²SCAN", "program": "dft", "known_error": "In our tests on 74 crystals, none a known magnet or with a U, 83 quadrupole couplings lay typically 10% from the measured ones, but small ones can be far off, and in four salts with nearly degenerate d orbitals Fe's Mössbauer splittings were mostly 1.6 to 3 times too large."}, "notes": ["The gradients are for atoms at rest. Vzz is the tensor's principal value of largest size. A coupling is the size of eQVzz/h, for the isotope's tabulated quadrupole moment Q (Stone, IAEA, INDC(NDS)-0833, 2021).", "The gradients are those of the magnetic state, whose order, uneven filling of the orbitals or slight distortion can give a site a gradient or an asymmetry that the structure's symmetry forbids. Where it makes a site's atoms differ, the largest is given. An NQR line leaves out the hyperfine field of that order, which would split it.", "The remaining notes are on the crystal's structure and ground state.", "r²SCAN puts the magnetic metals Cr, Fe and Co too low in energy beside many of their compounds, so one that has been made can seem unstable, most of all where that element is among its competing phases.", "r²SCAN can give a metal moments that are too large, or that the real one lacks, and can choose the wrong order."], "caution": "Some of these results are doubtful; see the notes after them.", "values": {"sites": {"Mg": {"Vzz_1e21_V_per_m2": -1.22, "asymmetry": 0.0, "Vzz_axis": "along c (towards a neighbouring Mg)", "isotope": "25Mg", "quadrupole_coupling_size_MHz": 5.88, "highest_NQR_line_MHz": 1.76}, "Fe": {"Vzz_1e21_V_per_m2": -5.78, "asymmetry": 0.8}, "P": {"Vzz_1e21_V_per_m2": -2.8, "asymmetry": 0.0}}}, "structure": {"cell": {"a": 5.006, "c": 11.263}, "sites": [["Mg", "6c", 0, 0, 0.3764], ["Fe", "9d", 0.5, 0, 0.5], ["P", "3a", 0, 0, 0]], "relaxed_in": "r²SCAN", "starting_structure": "a calculated one from the Alexandria database"}, "ground_state": {"method": "r²SCAN", "program": "dft", "energy_above_hull_meV_per_atom": 183, "magnetic_order": "antiferromagnetic"}, "notes_on_the_results": {"notes": ["At Fe and P, a coarser mesh of k-points may change the gradient by up to a quarter, or by 0.04 × 10²¹ V/m² where it is small.", "Where the asymmetry is near 1, Vzz's sign and axis say little."]}, "run_times": {"this_property": ["r²SCAN single point with electric field gradients, 2 runs (12 atoms, spin-polarised): 16 s (675 k-points) and 28 s (1,323 k-points) on 16 vCPUs."]}}